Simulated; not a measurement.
{"property": "formation energy and charge levels of a defect in a 2D semiconductor or insulator", "host": "monolayer HfS₂ (1T)", "formula": "HfS2", "defect": "an adatom of Ti", "symbol": "Ti_ad", "series": ["Adatoms on monolayer HfS₂, with what is put in changing", "Monolayers with Ti as an adatom, with the host changing"], "method": "Plane-wave PAW DFT in our DFT code, on a free-standing monolayer that repeats only in its plane, with no symmetry and no vibrations. r²SCAN+rVV10 made 100 rough relaxations in a cell of 36 sites at one k-point, from different sites, remade bonds, random moves and net spins, and from the lowest neutral shapes among 120 relaxations in the learned potential PET-MAD and in another. r²SCAN+rVV10 relaxed the lowest few at each charge in the main cell of 108 sites at Γ, and HSE06, which has no dispersion here, relaxed the lowest few of those, and each charge's shape at the next. r²SCAN+rVV10 also tried HSE06's lowest. rev-vdW-DF2 relaxed only r²SCAN+rVV10's lowest, or failing that HSE06's. Each of these three functionals has its own lattice, which is held. Forces were brought under 0.025 eV/Å. The charges from −2 to +2 were tried. The screened hybrid is a single point on HSE06's structure. It is r²SCAN with a share of exact exchange that follows the sheet's calculated screening, from 10% at short range to 100% at long range. Spin–orbit coupling is only in the values that name it, which are single points with any moment along the normal. Each listed charge's lowest state in the main cell was tested by our DFT code's search for lower electronic states. A charged cell is corrected to a lone defect by our own form of the dielectric-slab correction (after Komsa and others, Phys. Rev. X 4, 031044), with r²SCAN+rVV10's static polarisabilities and the far atoms' potentials.", "lab_check_and_known_error": "This kind missed its lab check for levels, sites and ionisation energies, and passed it for the type of doping. The levels were measured by tunnelling in Mo and W dichalcogenides on substrates, while these sheets are free, and are themselves uncertain by 0.1 to 0.35 eV. With spin–orbit shifts added, HSE06's one-electron levels missed 21 measured depths by 0.30 eV on average (14% of the gap, against a mark of 10%), mostly by being shallower, and ordered 87% of clearly different pairs rightly. Its charge transition levels missed 12 by 0.29 eV (15%), the screened hybrid's by 0.27 (14%), and both ordered only 55% rightly. HSE06 had the measured type of doping in 24 of 26 cases, and the site, shape or spin in 10 of 14, some of them measured on thicker crystals, and two hosts' ionisation energies missed by 3% on average. Before doubtful measurements were set aside those were 25 of 29, 10 of 15 and, for three hosts, 6%. No formation energy was checked against a measurement. In r²SCAN+rVV10, and mostly in Mo and W dichalcogenides, a cell about twice as large moved formation energies and levels by 0.02 eV on average (under 1% of the mean energy or gap), though a shallow carrier's can move by 0.2. In that functional VASP repeated 49 formation energies to 0.02 eV on average (0.7% of their mean size), and 99 levels to under 0.01 eV (0.3% of the gap). In 59 cases from across this kind, a search with three times the starts found an HSE06 state that was over 0.1 eV lower (4% of a typical gap) at 10 of 195 charges, by up to 0.85 eV, though at none in a Mo or W dichalcogenide.", "definitions": "A defect counts as named while its guests stay near their sites and no other atom leaves its own by most of a bond. Other defects of the same atoms, such as swaps, weren't searched in full. Charge transition levels are thermodynamic, between the lowest shapes and spins found at each charge, and include the weakly screened energy of charging a sheet in vacuum. Of the band gaps, only the screened hybrid's and G₀W₀'s have that energy too, so a level just beyond another method's edge (a negative depth) can be inside a free sheet's gap. The screened hybrid's depths can be a few tenths of an eV too large, as its gap is mostly wider than G₀W₀'s and lacks spin–orbit coupling. A substrate or a dielectric would narrow the gap, and make donors and acceptors shallower. A carrier spreads over the cell if its mean weight on the outer half of the atoms is over 60% of that on all. A charge that is only such a carrier isn't counted, and a method that doesn't hold a charge has no value for its levels. A defect that is positive at mid-gap acts as a donor, and one that is negative as an acceptor, while a neutral one may still be a deep trap. There two charges are given where a level lies within 0.1 eV, and a neutral defect's spread carrier counts as given up. The screening length is 2π times the in-plane polarisability. One-electron levels are Kohn–Sham eigenvalues above that method's valence band, aligned by the far atoms with no charge correction. They're among the ten bands on either side of the last filled one, less those that spread over the cell. Without spin or spin–orbit coupling each holds two electrons. HSE06's solid reservoirs have r²SCAN+rVV10's cells, which are scaled to its own minimum unless they hold layers, chains or molecules. In a limit that is rich in one of the host's elements, the monolayer sets the other's, and no further compound is considered. A method in which the monolayer is unstable against its elements has no such limits. Heights count from the bent sheet, and nearest atoms are in Å from the defect's middle, with z along the normal. Moments are Hirshfeld's. A small v is a vacancy.", "notes": ["The charge +3 wasn't tried, and may be stable too.", "In HSE06 the charge -1 is stable over less than 0.15 eV, which is within the method's error."], "host_values": {"lattice_constants_Å": {"HSE06": [3.649], "r²SCAN+rVV10": [3.633], "rev-vdW-DF2": [3.629]}, "bonds_in_HSE06_Å": {"Hf–S": [2.55]}, "band_gap_eV": {"HSE06": 2.18, "screened hybrid": 3.05, "r²SCAN+rVV10": 1.63, "rev-vdW-DF2": 1.22, "r²SCAN+rVV10 with spin–orbit coupling": 1.56, "G₀W₀ from r²SCAN, on HSE06's structure": 3.04}, "valence_band_from_the_vacuum_eV": {"HSE06": -7.06, "screened hybrid": -7.5, "r²SCAN+rVV10": -6.71, "rev-vdW-DF2": -6.52, "r²SCAN+rVV10 with spin–orbit coupling": -6.64}, "static_screening_length_in_r²SCAN+rVV10_Å": 101.8, "carriers_trapped_by_the_perfect_sheet": {"about": "In the same cells and methods, the sheet with no defect was searched for a pair of holes or of electrons that traps itself, from joined atoms and broken bonds, and in HSE06 for a single carrier, from a few distortions. A positive depth means that they are lower trapped than in the band, and a negative one that the state is metastable. No barrier to trapping was calculated, and none of this was checked against a measurement.", "states": [{"carriers": "two holes", "structure_in_HSE06": "Of the host's atoms, these have drawn together: S–S from 3.65 to 2.09 Å. Of the host's atoms, these have drawn apart: Hf–S from 2.55 to 3.66 Å (×2). The sheet bends by 0.2 Å across the cell.", "transition": "(+2/0)", "above_the_valence_band_eV": {"HSE06": -0.27, "screened hybrid": 0.06, "r²SCAN+rVV10": -0.7}}]}, "formation_energy_eV_per_formula_unit": {"HSE06": -5.32, "r²SCAN+rVV10": -5.21, "rev-vdW-DF2": -4.72}}, "formation_energy_when_neutral_eV": {"from hcp Ti": {"HSE06": 0.61, "r²SCAN+rVV10": 0.68, "rev-vdW-DF2": 0.6}}, "energy_released_as_the_free_neutral_atom_joins_the_sheet_eV": {"HSE06": 3.48, "r²SCAN+rVV10": 4.19, "rev-vdW-DF2": 4.8}, "charge_with_the_Fermi_level_at_mid_gap": {"HSE06": "+2 or +1", "screened hybrid": "+1", "r²SCAN+rVV10": "+1", "rev-vdW-DF2": "+1"}, "charges_stable_within_the_gap": {"HSE06": [2, 1, 0, -1], "screened hybrid": [2, 1, 0, -1, -2]}, "charge_transition_levels": [{"transition": "(+2/+1)", "from_the_vacuum_eV": {"HSE06": -5.96, "screened hybrid": -6.07, "r²SCAN+rVV10": -6.23, "rev-vdW-DF2": -6.27, "r²SCAN+rVV10 with spin–orbit coupling": -6.22}, "above_the_valence_band_eV": {"HSE06": 1.1, "screened hybrid": 1.42, "r²SCAN+rVV10": 0.48, "rev-vdW-DF2": 0.25, "r²SCAN+rVV10 with spin–orbit coupling": 0.42}, "below_the_conduction_band_eV": {"HSE06": 1.08, "screened hybrid": 1.63, "r²SCAN+rVV10": 1.14, "rev-vdW-DF2": 0.97, "r²SCAN+rVV10 with spin–orbit coupling": 1.15}}, {"transition": "(+1/0)", "from_the_vacuum_eV": {"HSE06": -5.29, "screened hybrid": -5.3, "r²SCAN+rVV10": -5.43, "rev-vdW-DF2": -5.69, "r²SCAN+rVV10 with spin–orbit coupling": -5.42}, "above_the_valence_band_eV": {"HSE06": 1.76, "screened hybrid": 2.19, "r²SCAN+rVV10": 1.28, "rev-vdW-DF2": 0.83, "r²SCAN+rVV10 with spin–orbit coupling": 1.22}, "below_the_conduction_band_eV": {"HSE06": 0.42, "screened hybrid": 0.86, "r²SCAN+rVV10": 0.34, "rev-vdW-DF2": 0.39, "r²SCAN+rVV10 with spin–orbit coupling": 0.34}}, {"transition": "(0/-1)", "caution": "Some of these results are doubtful; see the notes after them.", "from_the_vacuum_eV": {"HSE06": -4.97, "screened hybrid": -4.99, "r²SCAN+rVV10": -5.08, "rev-vdW-DF2": -5.35, "r²SCAN+rVV10 with spin–orbit coupling": -5.08}, "above_the_valence_band_eV": {"HSE06": 2.09, "screened hybrid": 2.51, "r²SCAN+rVV10": 1.63, "rev-vdW-DF2": 1.17, "r²SCAN+rVV10 with spin–orbit coupling": 1.57}, "below_the_conduction_band_eV": {"HSE06": 0.09, "screened hybrid": 0.55, "r²SCAN+rVV10": 0.0, "rev-vdW-DF2": 0.05, "r²SCAN+rVV10 with spin–orbit coupling": 0.0}, "notes_on_the_results": {"caution": ["The defect overlaps its images, so this value depends on the cell's size. In r²SCAN+rVV10 it moves by +0.13 eV from Γ to the zone's boundary."]}}, {"transition": "(-1/-2)", "from_the_vacuum_eV": {"HSE06": -4.61, "screened hybrid": -4.65, "r²SCAN+rVV10": -4.74, "rev-vdW-DF2": -4.97, "r²SCAN+rVV10 with spin–orbit coupling": -4.73}, "above_the_valence_band_eV": {"HSE06": 2.45, "screened hybrid": 2.85, "r²SCAN+rVV10": 1.97, "rev-vdW-DF2": 1.55, "r²SCAN+rVV10 with spin–orbit coupling": 1.91}, "below_the_conduction_band_eV": {"HSE06": -0.27, "screened hybrid": 0.21, "r²SCAN+rVV10": -0.34, "rev-vdW-DF2": -0.33, "r²SCAN+rVV10 with spin–orbit coupling": -0.35}}], "agreement_of_the_methods": "HSE06, r²SCAN+rVV10 and rev-vdW-DF2 agree on the sign of the formation energy from the elements, and span 0.08 eV, or 12% of the largest. HSE06, screened hybrid, r²SCAN+rVV10 and rev-vdW-DF2 agree on its charge at mid-gap, though a level lies close to there. From the vacuum, the 4 functionals' (+2/+1) levels span 0.31 eV, or 14% of HSE06's gap. From the vacuum, the 4 functionals' (+1/0) levels span 0.40 eV, or 18% of HSE06's gap. From the vacuum, the 4 functionals' (0/-1) levels span 0.38 eV, or 17% of HSE06's gap. From the vacuum, the 4 functionals' (-1/-2) levels span 0.36 eV, or 16% of HSE06's gap.", "states": [{"charge": 2, "method": "HSE06", "net_spin_μB": 2, "structure": "One Ti lies 1.27 Å beyond the sheet's outer plane of atoms, in line with a site of S on the sheet's far side along the normal, with 3 S at 2.42 Å and 3 Hf at 3.55 (×2) and 3.57 Å.", "largest_moments_μB": ["Ti 1.74"], "Bader_charges_e": ["Ti +1.45"], "one_electron_levels_in_the_gap_eV": {"HSE06": ["0.18: up, filled, 72% on Ti, 25% on S", "0.39: up, filled, 64% on Ti, 31% on S, 5% on Hf", "2.08: up, empty, 52% on Hf, 42% on S, 7% on Ti"], "r²SCAN+rVV10 with spin–orbit coupling": ["0.61 (×2): filled", "1.40: empty"]}, "charge_correction_eV": 2.22, "nearest_atoms": ["Ti 0.00 0.00 2.60", "S 1.80 1.04 1.37", "S -0.01 -2.08 1.36", "S -1.81 1.03 1.36", "Hf 1.88 -1.09 -0.21", "Hf -0.01 2.17 -0.21", "Hf -1.89 -1.09 -0.23"], "next_states_found": [{"higher_by_eV": {"HSE06": 0.09}, "net_spin_μB": 2, "structure": "One Ti lies 1.35 Å beyond the sheet's outer plane of atoms, in line with a site of Hf along the normal, with 3 S at 2.44 Å and 1 Hf at 3.09 Å. The sheet bends by 0.2 Å across the cell."}]}, {"charge": 1, "method": "HSE06", "net_spin_μB": 3, "structure": "One Ti lies 0.99 Å beyond the sheet's outer plane of atoms, in line with a site of S on the sheet's far side along the normal, with 3 S at 2.38 Å and 3 Hf at 3.24 Å.", "largest_moments_μB": ["Ti 1.82", "Hf 0.14", "Hf 0.14", "Hf 0.14", "S 0.09", "S 0.09", "S 0.09"], "Bader_charges_e": ["Ti +1.32"], "one_electron_levels_in_the_gap_eV": {"HSE06": ["0.57: up, filled, 64% on Ti, 26% on S, 9% on Hf", "0.97 (×2): up, filled, 46% on Ti, 34% on S, 20% on Hf", "2.09: down, empty, 55% on Hf, 42% on S"], "r²SCAN+rVV10 with spin–orbit coupling": ["0.58: filled", "0.81 (×2): filled", "1.46 (×2): empty"]}, "charge_correction_eV": 0.61, "nearest_atoms": ["Ti 0.00 0.00 2.43", "S 1.89 1.09 1.49", "S -1.89 1.09 1.48", "S 0.00 -2.18 1.49", "Hf 1.85 -1.07 -0.01", "Hf 0.00 2.13 -0.01", "Hf -1.85 -1.07 -0.01", "S 0.00 0.00 -1.39"]}, {"charge": 0, "method": "HSE06", "net_spin_μB": 2, "structure": "One Ti lies 0.93 Å beyond the sheet's outer plane of atoms, in line with a site of S on the sheet's far side along the normal, with 3 S at 2.35 Å and 3 Hf at 3.12 and 3.19 (×2) Å.", "largest_moments_μB": ["Ti 1.60", "Hf 0.13", "Hf 0.13", "S 0.08", "Hf -0.06", "S 0.06", "S 0.06"], "Bader_charges_e": ["Ti +1.29"], "one_electron_levels_in_the_gap_eV": {"HSE06": ["0.59: up, filled, 62% on Ti, 26% on S, 11% on Hf", "0.98: up, filled, 43% on Ti, 35% on S, 22% on Hf", "1.02: up, filled, 44% on Ti, 33% on S, 23% on Hf", "1.69: down, filled, 51% on Hf, 39% on S, 11% on Ti", "2.07 (×2): down, empty, 54% on Hf, 42% on S"], "r²SCAN+rVV10 with spin–orbit coupling": ["0.55: filled", "0.82: filled", "0.86: filled", "1.32: filled", "1.44 (×2): empty"]}, "nearest_atoms": ["Ti 0.00 0.00 2.37", "S 1.87 1.13 1.50", "S -0.05 -2.18 1.50", "S -1.90 1.10 1.50", "Hf 1.79 -1.04 0.04", "Hf -0.02 2.13 -0.01", "Hf -1.85 -1.05 -0.01", "S -0.01 0.01 -1.41"], "next_states_found": [{"higher_by_eV": {"HSE06": 0.18}, "net_spin_μB": 4, "structure": "One Ti lies 0.97 Å beyond the sheet's outer plane of atoms, in line with a site of S on the sheet's far side along the normal, with 3 S at 2.37 Å and 3 Hf at 3.24 Å."}]}, {"charge": -1, "method": "HSE06", "net_spin_μB": 1, "structure": "One Ti lies 0.87 Å beyond the sheet's outer plane of atoms, in line with a site of S on the sheet's far side along the normal, with 3 S at 2.34 Å and 3 Hf at 3.04 (×2) and 3.10 Å.", "largest_moments_μB": ["Ti 1.20", "Hf 0.08", "Hf -0.06", "Hf -0.06", "Hf -0.06"], "Bader_charges_e": ["Ti +1.21"], "one_electron_levels_in_the_gap_eV": {"HSE06": ["0.81: up, filled, 49% on Ti, 30% on S, 22% on Hf", "0.92: up, filled, 43% on Ti, 34% on S, 24% on Hf", "1.03: up, filled, 42% on Ti, 32% on S, 26% on Hf", "1.45: down, filled, 46% on Hf, 38% on S, 16% on Ti", "1.63: down, filled, 49% on Hf, 37% on S, 14% on Ti", "2.03: down, empty, 53% on Hf, 40% on S, 7% on Ti"], "r²SCAN+rVV10 with spin–orbit coupling": ["0.68: filled", "0.79: filled", "0.89: filled", "1.09: filled", "1.24: filled", "1.38: empty"]}, "charge_correction_eV": 0.34, "nearest_atoms": ["Ti 0.00 0.00 2.30", "S -1.90 1.10 1.50", "S 0.04 -2.21 1.53", "S 1.93 1.07 1.53", "Hf 0.02 2.01 0.02", "Hf -1.73 -1.02 0.02", "Hf 1.77 -1.02 -0.02", "S 0.00 0.00 -1.53"]}, {"charge": -2, "method": "HSE06", "net_spin_μB": 0, "structure": "One Ti lies 0.82 Å beyond the sheet's outer plane of atoms, in line with a site of S on the sheet's far side along the normal, with 3 S at 2.30 Å and 3 Hf at 2.99 Å.", "Bader_charges_e": ["Ti +1.18"], "one_electron_levels_in_the_gap_eV": {"HSE06": ["1.16: filled, 36% on Hf, 33% on S, 31% on Ti", "1.40 (×2): filled, 39% on Hf, 34% on S, 27% on Ti"], "r²SCAN+rVV10 with spin–orbit coupling": ["0.91 (×2): filled", "1.11 (×4): filled"]}, "charge_correction_eV": 1.63, "nearest_atoms": ["Ti 0.00 0.00 2.24", "S 1.89 1.09 1.51", "S 0.00 -2.18 1.51", "S -1.89 1.09 1.51", "Hf 1.73 -1.00 0.02", "Hf -1.72 -1.00 0.01", "Hf 0.00 1.99 0.01", "S 0.00 0.00 -1.57"]}], "lowest_neutral_shapes_of_the_search": [{"method": "r²SCAN+rVV10, roughly, in the small cell", "above_the_lowest_eV": 0.0, "net_spin_μB": 2, "structure": "One Ti lies 0.89 Å beyond the sheet's outer plane of atoms, in line with a site of S on the sheet's far side along the normal, with 3 S at 2.35 Å and 3 Hf at 3.08 (×2) and 3.10 Å."}, {"method": "r²SCAN+rVV10, roughly, in the small cell", "above_the_lowest_eV": 0.34, "net_spin_μB": 0, "structure": "One Ti lies 0.88 Å beyond the sheet's outer plane of atoms, in line with a site of S on the sheet's far side along the normal, with 3 S at 2.31 Å and 3 Hf at 3.00 (×2) and 3.36 Å."}, {"method": "r²SCAN+rVV10, roughly, in the small cell", "above_the_lowest_eV": 0.39, "net_spin_μB": 0, "structure": "One Ti lies 0.27 Å beyond the sheet's outer plane of atoms, in line with a site of S on the sheet's far side along the normal, with 4 S at 2.30 (×3) and 2.67 Å and 3 Hf at 2.88 Å."}, {"method": "r²SCAN+rVV10, roughly, in the small cell", "above_the_lowest_eV": 0.58, "net_spin_μB": 2, "structure": "One Ti lies 1.17 Å beyond the sheet's outer plane of atoms, in line with a site of Hf along the normal, with 3 S at 2.41 Å and 1 Hf at 2.75 Å."}], "run_times": ["r²SCAN+rVV10 single point in our DFT code (36 atoms): 14 s on 4 vCPUs (AMD EPYC).", "r²SCAN+rVV10 rough relaxations of the search, up to eight in turn, in our DFT code, 20 runs (37 atoms): 46 to 5,617 s each on 4 vCPUs (AMD EPYC).", "relaxations with a learned potential, and not DFT (37 atoms): 6 s on one shared H100.", "relaxations with the learned potential PET-MAD, and not DFT (37 atoms): 88 s on 16 vCPUs (AMD EPYC).", "r²SCAN+rVV10 single point in our DFT code, 7 runs (108 to 109 atoms): 43 to 262 s each on 16 vCPUs (AMD EPYC).", "r²SCAN+rVV10 relaxation in our DFT code, 13 runs (109 atoms): 121 to 833 s each on 16 vCPUs (AMD EPYC).", "HSE06 single point in our DFT code (108 atoms): 17 s on one H200.", "HSE06 relaxation in our DFT code, 10 runs (109 atoms): 17 to 36 s each on one H200.", "HSE06 relaxation in our DFT code (109 atoms): 38 s on one H100.", "HSE06 search for a lower electronic state in our DFT code, 5 runs (109 atoms): 39 to 84 s each on one H200.", "HSE06 search for a lower electronic state in our DFT code (109 atoms): 9,924 s on 16 vCPUs (Intel Xeon).", "r²SCAN+rVV10 search for a lower electronic state in our DFT code, 5 runs (109 atoms): 226 to 564 s each on 16 vCPUs (AMD EPYC).", "screened hybrid single point in our DFT code (108 atoms): 38 s on one H200.", "screened hybrid single point with a search for a lower electronic state in our DFT code, 4 runs (109 atoms): 54 to 143 s each on one H200.", "rev-vdW-DF2 single point in our DFT code (108 atoms): 30 s on 16 vCPUs (AMD EPYC).", "rev-vdW-DF2 relaxation with a search for a lower electronic state in our DFT code, 5 runs (109 atoms): 80 to 459 s each on 16 vCPUs (AMD EPYC, Intel Xeon).", "r²SCAN+rVV10 spin–orbit single point in our DFT code (108 atoms): 22 s on one H100.", "r²SCAN+rVV10 spin–orbit single point with a search for a lower electronic state in our DFT code, 5 runs (109 atoms): 25 to 45 s each on one H200.", "screened hybrid single point with a search for a lower electronic state in our DFT code (109 atoms): 143 s on one H100."]}